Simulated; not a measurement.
{"film": "amorphous In–Ga oxide (In:Ga = 1:1)", "defect": "one added H", "method": "Plane-wave PAW DFT in VASP 6.6.1, with the potentials In_d, Ga_d_GW, Zn, O and H, at 450 eV, in a periodic amorphous cell of about 72 metal atoms, made self-consistent at the one k-point (¼, ¼, ¼). Each run begins with a rough one in PBEsol, which in a charged cell gives a BRMIX warning, as it starts from neutral atoms. Every run is a single point at a structure that r²SCAN relaxed in our DFT code, in a cell that a learned potential had quenched. A defect's structure is a minimum from a search about one site. It needn't be the lowest there, nor its charge the stable one. The cell has one defect for about 100 O, and a uniform background cancels any charge. Its O are matched to the perfect film's by the least movement, which also names any vacant site, and a distance from the defect is from the nearest of that site and its H. r²SCAN and LAK are meta-GGAs, and HSE06 is a screened hybrid. A quadrupole coupling, as NMR sees it, is C_Q = eQV_zz/h, where V_zz is the largest principal value in size of the electric field gradient at the nucleus, with the atoms at rest and no spin. η is that tensor's asymmetry, from 0 to 1, and near 1 the sign of C_Q means little. Q is 2.85783 for ²H, −25.58 for ¹⁷O, 772 for ¹¹⁵In, 107 for ⁷¹Ga and 122 for ⁶⁷Zn, in mb (Pyykkö, Mol. Phys. 116, 1328, 2018), the last good to 8%. The cores are frozen, so their polarisation is left out. The atoms described are any H, any hydroxyl's O, the nearest metal to any H on metal and, where electrons are trapped, the nearby metal or pair of metals whose spheres gain most s electrons in r²SCAN. Beside an H, those must also match the metals that hold the electrons in our DFT code. If that leaves no O or no metal, the most changed one is added, which is that within 4 Å whose 1s level the defect moves most, up or down. In, Ga and Zn count as bonded to O within 2.65, 2.35 and 2.5 Å, and to H within 2.45, 2.2 and 2.25, and H to O within 1.3.", "film's_making": "The film is modelled by 8 cubic, periodic and stoichiometric cells of 180 atoms, with no surface and no hydrogen of their own. A learned potential cooled each from a melt, at 10 K/ps from 1,900 to 700 K, at no pressure. r²SCAN relaxed the cells to zero pressure, though a cube keeps a shear stress of about 1 GPa, and aged them: it put a vacancy (neutral, and +2) or a proton at each O, or a hydride beside each metal atom, relaxed, undid that and relaxed again, and kept any form that was over 0.04 eV lower with no O–O or metal–metal bond. A wider search can still find lower ones. A sputtered or ALD film isn't made so, and its structure may differ.", "known_errors": "Against PySCF's r²SCAN with all electrons in 11 small molecules, the gradients at In, Ga and Zn were on average 10 to 12% too small with the usual potentials, and 2 to 4% with semicore ones, which free the next s and p shells. With either they were about 4% too small at O, and 3% too large at H. In four cells of amorphous InGaZnO₄, semicore potentials raised In's by 10%, Ga's by 9% and Zn's by 4%. No value here is corrected for that. In five defects' cells with the usual potentials, a cutoff of 600 eV or four k-points moved an element's in r²SCAN by under 1% on average. No larger cell was tried, and no second code has repeated a film.", "lab_check": "Against seven measured couplings of Zn, Ga and O in crystalline oxides and hydroxides, r²SCAN's median miss was 20%, which misses our bar of 15%, LAK's 20% and HSE06's 18%. r²SCAN's were 20 to 26% too small at three Ga, 43% at the one Zn, and up to 17% too large at three O. With semicore potentials, which we tried afterwards, its median miss was 18%. We found none at In or H, or in a film.", "series": "Quadrupole couplings: added H atoms in amorphous In–Ga oxide (In:Ga = 1:1)", "cell": {"name": "cell 7, site 87", "atoms_with_no_defect": "In36 Ga36 O108", "side_Å": 13.26, "film's_density_g/cm³": 6.02}, "charge": "−1", "hydrogen_is": "a hydroxyl", "atoms_within_4_Å_of_the_defect_or_described_below,_by_their_numbers_in_this_cell,_xyz_in_Å": "H 180: 0.00 0.00 0.00; O 87: -0.79 -0.05 -0.58; O 76: 0.98 0.11 1.47; Ga 46: -0.17 -1.47 1.82; Ga 43: -1.07 1.79 -1.33; O 122: -1.03 2.21 0.57; In 1: -0.63 -1.90 -1.63; O 147: 1.40 -1.45 -1.61; Ga 67: 0.30 1.88 1.81; O 83: -1.01 -2.51 0.41; O 73: -1.82 -0.52 2.13; In 10: 2.04 0.64 -1.89; In 11: -2.65 0.76 0.78; O 108: 0.15 1.36 -2.61; O 166: 1.60 -2.32 1.68; Ga 66: 2.77 -0.86 1.65; O 141: -2.91 1.13 -1.38; Ga 50: 2.75 -2.54 -1.03; O 136: 3.67 -1.38 0.06; O 178: -2.52 -1.64 -2.53; O 82: -0.15 1.67 3.60; Ga 49: 3.77 1.59 -0.04", "about_this_form": ["Its H is bonded as at charge +1, and metals nearby trap the two further electrons. Except in Ga-rich films with no In, such forms nearly always lie over their site's form at +1 in HSE06, even with the Fermi level at the conduction edge.", "The film doesn't go back once this defect is undone, so its changes include a lasting rearrangement."], "nuclei": [{"nucleus": "²H of atom 180", "is": "a hydroxyl's H", "neighbours_(and_how_many_O_each_metal_has)": "nearest O at 0.982 and 1.77 Å; its O has Ga at 2.01 Å (5 O), In at 2.13 Å (5 O), In at 2.44 Å (6 O)", "C_Q_MHz": {"r²SCAN": 0.229, "LAK": 0.228, "HSE06": 0.231}, "η": {"r²SCAN": 0.06, "LAK": 0.06, "HSE06": 0.06}}, {"nucleus": "¹⁷O of atom 87", "is": "a hydroxyl's O", "neighbours_(and_how_many_O_each_metal_has)": "Ga at 2.01 Å (5 O), In at 2.13 Å (5 O), In at 2.44 Å (6 O); H at 0.982 Å", "from_the_defect_Å": 0.98, "in_the_perfect_film": "Ga at 1.82 Å (4 O), In at 2.03 Å (5 O), Ga at 2.11 Å (5 O)", "moved_from_there_Å": 3.74, "in_the_perfect_film_in_r²SCAN": {"C_Q_MHz": 5.06, "η": 0.48}, "C_Q_MHz": {"r²SCAN": -5.7, "LAK": -6.07, "HSE06": -5.67}, "η": {"r²SCAN": 0.55, "LAK": 0.48, "HSE06": 0.58}}, {"nucleus": "¹¹⁵In of atom 10", "is": "a metal with a share of the trapped electrons", "neighbours": "O at 2.15, 2.18, 2.20 and 2.47 Å; nearest metal Ga at 2.70 Å", "from_the_defect_Å": 2.86, "in_the_perfect_film": "O at 2.03, 2.08, 2.11, 2.13 and 2.32 Å; nearest metal Ga at 3.02 Å", "moved_from_there_Å": 0.31, "s_electrons_gained_in_r²SCAN": 0.12, "in_the_perfect_film_in_r²SCAN": {"C_Q_MHz": 166, "η": 0.23}, "C_Q_MHz": {"r²SCAN": 230, "LAK": 239, "HSE06": 244}, "η": {"r²SCAN": 0.92, "LAK": 0.98, "HSE06": 0.95}}, {"nucleus": "⁷¹Ga of atom 49", "is": "a metal with a share of the trapped electrons", "neighbours": "O at 1.88, 1.90 and 1.95 Å; nearest metal In at 2.70 Å", "from_the_defect_Å": 4.09, "in_the_perfect_film": "O at 1.82, 1.83, 1.86 and 1.88 Å; nearest metal Ga at 2.78 Å", "moved_from_there_Å": 0.4, "s_electrons_gained_in_r²SCAN": 0.07, "in_the_perfect_film_in_r²SCAN": {"C_Q_MHz": 10.4, "η": 0.44}, "C_Q_MHz": {"r²SCAN": -14.5, "LAK": -16.1, "HSE06": -15.0}, "η": {"r²SCAN": 0.73, "LAK": 0.65, "HSE06": 0.74}}], "other_atoms_within_4_Å": {"columns": "the atom (and its neighbours), its distance from the defect in Å, C_Q in MHz in the perfect film in r²SCAN, the same here in r²SCAN, LAK and HSE06, and η here in r²SCAN", "rows": ["O 76 (Ga3) 1.77 5.06 3.95 3.74 4.13 0.80", "Ga 46 (5 O) 2.35 8.3 9.6 9.6 10.0 0.63", "Ga 43 (5 O, was 4 O) 2.48 -19.2 22.1 22.1 22.8 0.64", "O 122 (InGa2) 2.50 5.24 4.87 4.61 4.99 0.69", "In 1 (5 O, was 4 O) 2.58 -322 233 230 244 0.30", "O 147 (In2Ga) 2.58 6.48 5.91 5.51 6.14 0.43", "Ga 67 (4 O) 2.62 15.5 -15.4 -15.3 -15.9 0.85", "O 83 (InGa2) 2.74 6.15 6.00 5.64 6.19 0.47", "O 73 (In2Ga) 2.85 5.06 4.85 4.45 5.11 0.59", "In 11 (6 O, was 5 O) 2.86 -169 179 176 189 0.95", "O 108 (In2Ga) 2.94 4.75 5.85 5.48 6.08 0.08", "O 166 (Ga3) 3.28 4.48 5.32 5.07 5.46 0.57", "Ga 66 (5 O) 3.34 19.8 -24.5 -24.8 -25.4 0.79", "O 141 (InGa3, was InGa2) 3.41 3.72 -2.80 -2.71 -2.87 0.45", "Ga 50 (4 O) 3.88 12.6 -12.9 -12.9 -13.4 0.99", "O 136 (InGa2) 3.92 2.53 2.97 2.78 3.10 0.56", "O 178 (InGa2) 3.93 5.71 5.56 5.22 5.78 0.12", "O 82 (In2Ga) 3.97 7.25 7.08 6.73 7.28 0.27"]}, "run_times": ["r²SCAN ground state, with core levels and field gradients, in VASP, 2 runs (180 to 181 atoms): 527 to 663 s each on 16 vCPUs (AMD EPYC).", "LAK ground state, with core levels and field gradients, in VASP (181 atoms): 1,461 s on 16 vCPUs (Intel Xeon).", "HSE06 ground state, with core levels and field gradients, in VASP (181 atoms): 4,464 s on 16 vCPUs (AMD EPYC)."]}